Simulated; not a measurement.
{"formula": "HfCo", "space_group": "Pm-3m", "property": "a calculation that gave no result", "of": "relaxed structure and ground state", "method": {"name": "r²SCAN-L", "program": "VASP 6.6.1", "in_general": "The crystal is relaxed with density functional theory in VASP, a plane-wave PAW code, using r²SCAN-L, a meta-GGA functional that takes the density's Laplacian in place of the orbitals' kinetic energy, with spin. DFT starts from a learned potential's guess (PET-MAD or PET-OMat) where that lies near the starting structure, and from the starting structure too where the guess goes far. A few collinear magnetic orders are tried wherever a moment survives, and the relaxation keeps the starting symmetry unless such an order lowers it. All this is at 0 K, for perfectly ordered crystals, without zero-point energy, spin–orbit coupling, a Hubbard U or long-range dispersion forces. VASP gives the energies, forces and stresses, and our own optimiser moves the atoms and the cell, with the stress corrected for the finite cutoff. With moments it converges badly in VASP at these settings. In our tests on 16 small magnets a tenth of its runs failed, and only four crystals had a result after four or more hours on 16 CPUs. Four elements that it doesn't take here converged in it to energies that seem too low by over 0.1 eV per atom, and a compound could do the same."}, "notes": ["Its times may leave out other runs that it had begun."], "structure": {"relaxed_in": null, "starting_structure": "a measured one from the Crystallography Open Database", "before_relaxation": {"space_group": "Pm-3m", "cell": {"a": 3.164}, "sites": [["Hf", "1a", 0, 0, 0], ["Co", "1b", 0.5, 0.5, 0.5]]}}, "notes_on_the_results": {"notes": ["The electrons settled in another state when the bands were calculated."]}, "run_times": {"this_calculation": ["VASP, r²SCAN-L single point, 9 runs: from 63 s (2 atoms, 1,372 k-points, light settings) to 31 min (4 atoms, 12×12×12 k-mesh, spin-polarised) on 4 vCPUs (AMD EPYC), summing to 64 min.", "VASP, r²SCAN-L single point, 2 runs (8 atoms, 432 k-points, spin-polarised, light settings): 11 to 49 min each on 16 vCPUs.", "The learned potential PET-OMat, finite-difference Hessian to precondition DFT's relaxation, 8 runs: from 8 s (4 atoms) to 11 s (8 atoms) on 4 vCPUs (AMD EPYC), summing to 77 s.", "VASP, r²SCAN-L relaxation, 2 runs (2 atoms, 1,458 k-points, spin-polarised, 3 steps): 7.2 to 38 min each on 4 vCPUs (AMD EPYC).", "VASP, r²SCAN-L relaxation, 6 runs (spin-polarised): from 7.3 min (4 atoms, 7×7×7 k-mesh, 4 steps) to 36 min (4 atoms, 12×12×12 k-mesh, 3 steps) on 16 vCPUs, summing to 1.9 h.", "VASP, r²SCAN-L relaxation, with its SCF unconverged, 2 runs (8 atoms, 196 k-points, spin-polarised): 43 to 53 min each on 16 vCPUs (Intel Xeon).", "VASP, check of an input that wasn't run, unfinished, 2 runs: 1 to 2 s each on 16 vCPUs (Intel Xeon).", "VASP, r²SCAN-L single point, with its SCF unconverged, 2 runs (8 atoms, 864 k-points, spin-polarised): 96 to 98 min each on 16 vCPUs (Intel Xeon).", "VASP, r²SCAN-L single point with band energies, 3 runs (2 atoms, 3,456 k-points, bands at 140 k-points, spin-polarised): 2.7 to 3.9 min each on 16 vCPUs (AMD EPYC), summing to 9.7 min.", "Together these used 133 vCPU-hours."]}}